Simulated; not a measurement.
{"formula": "BaAlSbSe4", "space_group": "P2_1/m", "property": "effective masses", "method": {"name": "r²SCAN+rVV10 without spin–orbit coupling or phonons, as the bare bands' conductivity masses, averaged over each edge's carriers at 300 K", "program": "The DFT code and BoltzTraP2 26.3.1", "known_error": "In our tests against HSE06 with spin–orbit coupling, r²SCAN's mean masses were 8% off for the electrons of 12 semiconductors and 13% off for the holes of nine, which were mostly too light."}, "notes": ["A carrier's mass is the harmonic mean over directions.", "The distance to the next band is the least at one k-point, among the states within 0.1 eV of the edge.", "Spin–orbit coupling on its heavy atoms can change the masses markedly.", "Coordinates of k are in the reciprocal axes of the conventional cell.", "The remaining notes are on the crystal's structure and ground state.", "The gap in r²SCAN+rVV10 is typically 20 to 30% too narrow, by our tests."], "caution": "Some of these results are doubtful; see the notes after them.", "structure": {"cell": {"a": 6.929, "b": 7.043, "c": 8.891, "beta": 107.9}, "sites": [["Ba", "2e", 0.2433, 0.25, 0.4501], ["Al", "2e", 0.7471, 0.25, 0.817], ["Sb", "2e", 0.281, 0.25, 0.011], ["Se", "2e", 0.8963, 0.25, 0.6174], ["Se", "2e", 0.9446, 0.25, 0.09], ["Se", "4f", 0.4884, 0.0078, 0.2257]], "relaxed_in": "r²SCAN+rVV10", "starting_structure": "a calculated one from the Alexandria database"}, "values": {"electron_mass_mₑ": 0.86, "electron_masses_by_direction_mₑ": {"along b": 0.44, "at 13° from [101]": 1.1, "at 2° from [10−1]": 3.5}, "electron_density_of_states_mass_mₑ": 2.3, "effective_density_of_conduction_states_at_300_K_per_cm3": 8.6e+19, "conduction_bottom_at": "near k = (0, 0.33, 0.5)", "distance_to_the_next_conduction_band_eV": 0.16, "hole_mass_mₑ": 1.2, "hole_masses_by_direction_mₑ": {"along b": 0.64, "at 16° from the normal to the ab plane": 1.4, "at 16° from a": 3.7}, "hole_density_of_states_mass_mₑ": 1.6, "effective_density_of_valence_states_at_300_K_per_cm3": 4.9e+19, "valence_top_at": "Γ", "distance_to_the_next_valence_band_eV": 0.1}, "ground_state": {"method": "r²SCAN+rVV10", "program": "dft", "energy_above_hull_meV_per_atom": 97, "magnetic_order": "none"}, "notes_on_the_results": {"notes": ["HSE06 puts the conduction bottom at Γ, so the electrons' masses may differ from these.", "A check of the slopes at some points suggests that the interpolation makes the electrons about 10% too light."]}, "run_times": {"this_property": ["r²SCAN+rVV10 single point with band energies, 6 runs (14 atoms, 24 k-points): from 10 s (bands at 42 k-points) to 29 s (bands at 320 k-points) on 16 vCPUs (AMD EPYC), summing to 2.0 min.", "r²SCAN+rVV10 single point with band energies (14 atoms, 24 k-points, bands at 1 k-point): 12 s on 4 vCPUs (AMD EPYC).", "BoltzTraP2, band interpolation and Boltzmann transport (14 atoms, 7 bands, 801 irreducible k-points): 25 s on 4 vCPUs (AMD EPYC).", "Together these used 34 vCPU-minutes."]}}